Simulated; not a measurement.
{"formula": "MgGa5O8", "space_group": "F-43m", "property": "surface energy and work function", "of": {"face": "(3 1 0)", "terminations": ["2 O, with MgGa3 at 0.12 Å beneath it as cut", "Ga2O4, with 2 O at 0.54 Å beneath it as cut"]}, "method": {"name": "r²SCAN on a slab", "program": "dft", "known_error": "In our r²SCAN tests, work functions were 0.2 eV too low on average and up to 0.7 (37 faces of 16 crystals), and five elements' mean surface energies within 21% of measurement; compounds' are untested."}, "notes": ["The surface stress is rough: in our test on one face of a metal, it went from 0.8 to 1.9 N/m with the mesh and the thickness.", "The cut breaks 17.0 Ga–O (1.98 to 2.03 Å) and 2.7 Mg–O (1.99 Å) bonds per nm², for the two new faces together.", "The slab's two sides differ, so its energy and stress are their means, and any pair of numbers is in the order of the terminations.", "The slab is bare and stoichiometric. A learned potential (PET-OMat) chose its cut and starting positions, from which r²SCAN relaxed it, with its middle held. A reconstruction may have been missed, and no other thickness was tried."], "caution": "Some of these results are doubtful; see the notes after them.", "values": {"mean_surface_energy_J_per_m2": 0.77, "work_function_eV": [3.26, 3.64], "mean_tensile_surface_stress_averaged_over_directions_N_per_m": 2.1, "outer_atoms_move_out_from_slab_middle_A": [{"O": {"least": -0.05, "greatest": 0.07}}, {"O": {"least": -0.05, "greatest": 0.06}, "Ga": -0.28}]}, "structure": {"cell": {"a": 8.416}, "sites": [["Mg", "4a", 0, 0, 0], ["Ga", "4c", 0.25, 0.25, 0.25], ["Ga", "16e", 0.6265, 0.6265, 0.6265], ["O", "16e", 0.386, 0.386, 0.386], ["O", "16e", 0.8632, 0.8632, 0.8632]], "relaxed_in": "r²SCAN", "starting_structure": "a calculated one from the Alexandria database", "slab": {"atoms": 112, "thickness_A": 10.6, "surface_cell": {"a": 8.42, "b": 13.31, "gamma": 90.0}}}, "ground_state": {"method": "r²SCAN", "program": "dft", "energy_above_hull_meV_per_atom": 117, "magnetic_order": "none"}, "notes_on_the_results": {"notes": ["Relaxing forms new Ga–O bonds of 1.87 Å in place of severed ones.", "It moves Mg atoms by up to 1.6 Å, so the values are of a face that has rearranged, and may no longer end as it was cut.", "Another cut of this face gives 0.75 J/m².", "The remaining notes are on the crystal's structure and ground state.", "The ground state's Fermi level lies about 2.5 eV above a gap of about 2.8 eV, with 1 electron between them for every 14 atoms, and about 0.7 eV below a gap of about 0.4 eV, with 1 hole between them for every 14 atoms."]}, "run_times": {"this_property": ["The learned potential PET-OMat, first guess at the structure, which DFT may not use (14 atoms): 9 s on 4 vCPUs (Intel Xeon).", "The learned potential PET-OMat, screening and relaxations of candidate slabs, 4 runs (at most 112 atoms): from 2.3 min (1 face) to 8.0 min (8 faces) on 16 vCPUs, summing to 16 min.", "r²SCAN relaxation in a fixed cell, 5 runs (cell with vacuum): from 31 s (42 atoms, 49 k-points, 6 steps) to 8.5 min (112 atoms, 15 k-points, 10 steps) on 16 vCPUs, summing to 13 min.", "r²SCAN single point, 7 runs: from 13 s (42 atoms, 100 k-points, cell with vacuum) to 4.8 min (112 atoms, 35 k-points, cell with vacuum) on 16 vCPUs, summing to 12 min.", "r²SCAN single point, 2 runs (14 atoms): 2.2 min (1,400 k-points) and 4.4 min (1,540 k-points) on 4 vCPUs (Intel Xeon).", "r²SCAN single point with band energies, 2 runs (cell with vacuum): 2.4 min (112 atoms, 35 k-points, bands at 14 k-points) and 2.6 min (56 atoms, 70 k-points, bands at 22 k-points) on 16 vCPUs.", "Together these used 13 vCPU-hours.", "These runs were for 5 cuts of its faces together."]}}